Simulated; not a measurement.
{"material": "amorphous SiO₂/largely crystalline HfO₂ with an oxide layer of 75% W and 25% Ge", "family": "dipole layers between amorphous silica and largely crystalline hafnia", "design": {"dopant": "W", "codopant": "Ge", "share": 25}, "added_cations_1e14_per_cm2": {"Ge": 1.81, "W": 5.44}, "method": "Learned potentials made this structure. NEP89 quenched the two films, and PET-MAD relaxed them, and then, with every mass set to 25 u, melted the middle of the stack at 5000 K, held it at 3200 K for 4.5 ps, cooled it to 1400 K in 9 ps and then to 100 K, and relaxed it. r²SCAN at 500 eV (PAW, Γ point, dipole correction) then relaxed it for up to 12 steps, towards 0.12 eV/Å. Atoms tagged 0 stayed where the potentials put them, and those tagged 2 moved as one body. The undoped stacks' and crystalline oxides' values were calculated beforehand in the DFT code, with the same PAW files. A threshold shift is the vacuum step of a blank, which is the same stack with a layer of HfO₂, less this stack's.", "check_against_measurements": "This method missed its check: for six elements, differences between mean shifts were 0.32 V off, where 0.25 was allowed and predicting no change gives 0.44. That supports a large change's direction, and not its size. The other quantities are unchecked. No measured shift was compared for Ge. No measured shift was compared for W.", "limits": "There is no silicon channel, gate metal or fixed charge, and the layer was put at the interface by hand. The potentials have no explicit long-range electrostatics. PET-MAD's energies favour large dipoles more than r²SCAN's do, so it probably exaggerates differences between layers. The slab's free faces can set its gap. The melt's height is fixed by an assumed volume for each oxide, which the added thickness mostly repeats.", "note": "This is one small glass. Its step scatters from glass to glass by 0.6 to 1.2 V, depending on the layer, so only the mean of many is a prediction. A state's shares are as the DFT code divides it among the atoms, and another division would give other shares.", "zero_of_the_shifts": "The blank only adds HfO₂ to HfO₂, which should shift nothing, yet its vacuum step lies 0.26 ± 0.05 V from that of the stack with no layer, for an unknown cause. So the zero of these shifts is unsure by about that much, and those from the blank were mostly more negative than the measured ones.", "threshold_shift_of_all_cells_V": {"mean": -0.291, "standard_error": 0.09, "cells": 120, "mean_from_the_stack_with_no_layer": -0.028}, "r2SCAN": {"vacuum_step_hafnia_less_silica_eV": -1.131, "slab_gap_eV": 2.526, "highest_filled_state_shares": {"O": 0.96, "Si": 0.0, "Hf": 0.03, "Ge": 0.0, "W": 0.01}, "lowest_empty_state_shares": {"O": 0.38, "Si": 0.0, "Hf": 0.05, "Ge": 0.0, "W": 0.57}, "threshold_shift_V": -0.698, "largest_force_left_eV_per_angstrom": 0.089, "dopants": {"Ge": {"effective_coordination_number": 3.97, "oxygen_bond_angstrom": 1.752, "share_of_its_oxygens_on_Si": 0.14, "share_of_its_oxygens_on_Hf": 0.71}, "W": {"effective_coordination_number": 4.5, "oxygen_bond_angstrom": 1.844, "share_of_its_oxygens_on_Si": 0.21, "share_of_its_oxygens_on_Hf": 0.59}}, "Si_O_Si_bridges": 44, "oxygens_on_one_Si": 8, "O_O_bonds": 0}, "structure_from_the_learned_potentials": {"cell_angstrom": [10.5, 10.5, 30.0], "elements": "O O Si O O Si O O O O Si Si O Si O O Si Si Si O Si O O O Si Si O O O O Si Si O O O O Si O O O O O Si O Si Si O Si O O O O Si O O O O O O O O Si O Si Si Si O O Si O O O O O Hf O O O O O O Hf Hf Hf Hf O Hf Hf O O O O O O O Hf O Hf O O O O O O Hf O Hf Hf O O Hf O Hf O O O O O Hf Hf Hf O O Hf O O O Hf O O O Hf Hf O O Hf O O O O Hf Hf O O Ge O W W W O O O O O W O O O O W O O O O O O O W O O O O Ge O", "tags": "100111001101111001110010100101000110100000010100001100010110011111110101211221212111122111112222212112211222112221221111111122221112212212112222111111111111111111111111111111", "positions_angstrom": [[10.405, 4.635, 11.43], [4.109, 6.675, 7.238], [1.584, 4.051, 7.761], [9.387, 1.042, 10.614], [6.373, 5.434, 11.426], [1.423, 4.743, 10.917], [2.352, 7.379, 5.485], [8.678, 5.124, 7.378], [3.179, 2.247, 9.669], [8.719, 3.346, 9.462], [1.629, 8.667, 6.206], [9.4, 4.255, 12.609], [8.555, 5.564, 13.119], [1.469, 9.152, 9.276], [6.025, 0.37, 12.619], [1.655, 8.47, 7.832], [7.398, 9.168, 8.294], [3.865, 8.28, 14.203], [5.569, 1.129, 11.272], [3.334, 8.051, 12.689], [3.836, 0.393, 6.063], [2.869, 3.189, 7.293], [4.146, 5.35, 12.769], [0.127, 3.354, 7.597], [3.094, 7.342, 11.251], [7.943, 5.652, 6.014], [7.91, 9.407, 5.194], [2.409, 8.445, 10.335], [6.96, 10.434, 7.374], [2.028, 0.144, 9.229], [5.672, 6.67, 7.658], [6.789, 10.482, 5.754], [5.194, 10.15, 5.513], [10.44, 9.227, 9.785], [4.533, 9.73, 14.396], [5.534, 3.272, 6.42], [9.224, 9.941, 10.542], [0.074, 8.82, 5.718], [6.182, 8.06, 8.354], [6.534, 6.389, 6.327], [7.602, 4.289, 5.142], [2.514, 9.981, 5.811], [3.943, 3.288, 6.064], [4.689, 0.241, 10.209], [9.007, 8.393, 5.92], [5.485, 0.504, 14.161], [3.984, 0.674, 7.669], [2.973, 6.073, 6.232], [8.116, 2.613, 7.045], [3.692, 1.853, 5.309], [6.929, 7.546, 12.842], [1.558, 4.494, 9.338], [9.042, 3.619, 7.893], [3.614, 4.779, 5.41], [7.008, 1.477, 5.109], [4.478, 6.928, 10.479], [8.846, 6.849, 5.367], [1.971, 6.186, 11.353], [8.513, 3.02, 12.107], [8.65, 8.45, 7.519], [5.913, 5.393, 8.626], [3.506, 0.772, 9.188], [6.85, 1.755, 10.5], [8.359, 2.304, 10.644], [3.58, 3.139, 10.926], [5.326, 5.554, 10.174], [8.501, 5.755, 15.908], [4.26, 4.388, 10.215], [7.038, 2.917, 5.879], [7.834, 9.596, 9.778], [1.665, 5.462, 6.983], [2.24, 3.576, 11.701], [0.502, 5.98, 24.885], [8.873, 1.01, 16.799], [2.884, 4.236, 20.803], [8.142, 7.721, 22.876], [5.422, 0.726, 23.071], [1.576, 4.702, 19.165], [8.186, 2.469, 24.83], [4.078, 9.475, 21.158], [0.496, 2.48, 24.89], [5.257, 9.299, 19.034], [0.184, 9.271, 19.344], [7.902, 4.295, 20.76], [2.962, 7.743, 20.776], [0.495, 9.482, 24.891], [6.894, 4.22, 24.458], [7.845, 7.652, 20.677], [9.802, 0.657, 19.376], [1.85, 1.032, 18.867], [1.278, 5.791, 21.366], [4.428, 4.303, 19.458], [8.142, 4.218, 22.872], [8.186, 9.466, 24.836], [5.421, 4.225, 23.067], [1.644, 7.731, 24.462], [0.171, 0.728, 23.074], [2.31, 4.738, 17.037], [2.892, 7.737, 22.875], [3.808, 5.967, 21.338], [6.858, 9.432, 20.405], [8.142, 0.717, 22.878], [5.421, 7.729, 23.069], [6.795, 2.525, 21.015], [0.198, 2.508, 19.44], [0.169, 7.73, 23.075], [4.306, 2.476, 23.357], [6.892, 7.721, 24.46], [5.767, 5.133, 16.881], [0.925, 2.942, 17.38], [1.642, 0.73, 24.465], [8.191, 5.965, 24.831], [9.557, 2.475, 23.359], [4.079, 2.494, 21.167], [5.745, 2.474, 24.885], [2.937, 9.482, 24.835], [4.551, 0.744, 19.365], [9.327, 2.49, 21.103], [5.584, 2.54, 19.446], [2.932, 0.742, 20.673], [4.933, 3.485, 15.688], [6.859, 5.988, 21.073], [3.735, 9.257, 17.714], [8.154, 0.694, 20.691], [2.893, 4.228, 22.871], [2.942, 5.98, 24.826], [2.94, 2.484, 24.833], [9.559, 5.974, 23.358], [9.289, 9.406, 21.164], [1.644, 9.55, 20.637], [4.506, 7.49, 19.538], [9.555, 9.477, 23.362], [6.891, 0.72, 24.462], [9.525, 7.462, 19.361], [5.749, 5.974, 24.881], [4.309, 5.977, 23.353], [9.33, 5.982, 21.258], [0.171, 4.225, 23.073], [6.699, 7.081, 18.694], [3.645, 5.97, 17.796], [1.647, 4.228, 24.46], [4.305, 9.478, 23.36], [5.744, 9.474, 24.888], [2.892, 0.734, 22.878], [2.377, 9.321, 16.655], [0.74, 5.766, 16.146], [9.89, 5.769, 14.949], [0.242, 5.962, 19.926], [5.711, 5.829, 13.216], [6.753, 4.322, 19.066], [3.291, 4.508, 15.38], [9.646, 4.428, 19.387], [2.632, 8.239, 15.278], [7.233, 1.267, 18.939], [7.188, 0.809, 16.978], [9.086, 9.333, 12.076], [4.641, 2.343, 11.823], [1.575, 2.536, 20.839], [6.64, 9.671, 17.559], [8.668, 7.551, 12.48], [3.522, 2.892, 17.317], [6.075, 2.343, 17.073], [5.023, 7.132, 14.423], [8.913, 6.954, 10.913], [2.308, 0.512, 16.039], [9.961, 7.37, 13.969], [10.19, 4.112, 14.07], [5.439, 5.758, 18.502], [4.76, 1.888, 14.547], [1.44, 7.33, 19.379], [6.175, 4.495, 14.286], [6.768, 0.447, 15.17], [2.207, 1.711, 17.273], [0.843, 9.143, 17.47]]}, "structure_after_r2SCAN": {"cell_angstrom": [10.5, 10.5, 30.0], "elements": "O O Si O O Si O O O O Si Si O Si O O Si Si Si O Si O O O Si Si O O O O Si Si O O O O Si O O O O O Si O Si Si O Si O O O O Si O O O O O O O O Si O Si Si Si O O Si O O O O O Hf O O O O O O Hf Hf Hf Hf O Hf Hf O O O O O O O Hf O Hf O O O O O O Hf O Hf Hf O O Hf O Hf O O O O O Hf Hf Hf O O Hf O O O Hf O O O Hf Hf O O Hf O O O O Hf Hf O O Ge O W W W O O O O O W O O O O W O O O O O O O W O O O O Ge O", "tags": "100111001101111001110010100101000110100000010100001100010110011111110101211221212111122111112222212112211222112221221111111122221112212212112222111111111111111111111111111111", "positions_angstrom": [[10.495, 4.392, 11.444], [4.109, 6.675, 7.238], [1.584, 4.051, 7.761], [9.407, 1.004, 10.58], [6.579, 5.381, 11.314], [1.513, 4.567, 10.954], [2.352, 7.379, 5.485], [8.678, 5.124, 7.378], [3.269, 2.135, 9.679], [8.72, 3.328, 9.457], [1.629, 8.667, 6.206], [9.473, 4.078, 12.627], [8.719, 5.43, 13.17], [1.492, 9.041, 9.322], [6.219, 0.074, 12.468], [1.655, 8.47, 7.832], [7.398, 9.168, 8.294], [4.15, 7.968, 14.16], [5.666, 0.934, 11.222], [3.559, 7.832, 12.662], [3.836, 0.393, 6.063], [2.869, 3.189, 7.293], [4.449, 5.116, 12.721], [0.127, 3.354, 7.597], [3.136, 7.15, 11.264], [7.943, 5.652, 6.014], [7.91, 9.407, 5.194], [2.312, 8.188, 10.378], [6.96, 10.434, 7.374], [2.144, -0.009, 9.37], [5.672, 6.67, 7.658], [6.789, 10.482, 5.754], [5.194, 10.15, 5.513], [10.453, 9.201, 9.76], [4.842, 9.399, 14.36], [5.534, 3.272, 6.42], [9.248, 9.902, 10.539], [0.074, 8.82, 5.718], [6.182, 8.06, 8.354], [6.534, 6.389, 6.327], [7.602, 4.289, 5.142], [2.514, 9.981, 5.811], [3.943, 3.288, 6.064], [4.8, 0.071, 10.135], [9.007, 8.393, 5.92], [5.798, 0.148, 14.047], [3.984, 0.674, 7.669], [2.973, 6.073, 6.232], [8.116, 2.613, 7.045], [3.692, 1.853, 5.309], [7.183, 7.389, 12.811], [1.646, 4.439, 9.354], [9.042, 3.619, 7.893], [3.614, 4.779, 5.41], [7.008, 1.477, 5.109], [4.468, 6.742, 10.426], [8.846, 6.849, 5.367], [2.064, 5.97, 11.506], [8.492, 2.93, 12.097], [8.65, 8.45, 7.519], [5.913, 5.393, 8.626], [3.582, 0.66, 9.206], [6.868, 1.695, 10.444], [8.367, 2.256, 10.613], [3.71, 2.958, 10.97], [5.409, 5.436, 10.174], [8.83, 5.564, 15.993], [4.496, 4.153, 10.283], [7.038, 2.917, 5.879], [7.852, 9.547, 9.788], [1.665, 5.462, 6.983], [2.362, 3.411, 11.711], [0.889, 5.459, 24.713], [9.241, 0.496, 16.619], [3.28, 3.729, 20.635], [8.529, 7.2, 22.704], [5.809, 0.205, 22.9], [1.975, 4.221, 19.011], [8.574, 1.948, 24.659], [4.469, 8.963, 20.984], [0.884, 1.959, 24.718], [5.641, 8.801, 18.865], [0.541, 8.743, 19.235], [8.298, 3.768, 20.591], [3.344, 7.24, 20.604], [0.882, 8.962, 24.72], [7.282, 3.7, 24.286], [8.206, 7.117, 20.508], [10.193, 0.148, 19.228], [2.264, 0.611, 18.699], [1.653, 5.309, 21.218], [4.835, 3.808, 19.306], [8.53, 3.697, 22.701], [8.574, 8.945, 24.665], [5.809, 3.705, 22.896], [2.031, 7.21, 24.291], [0.559, 0.207, 22.902], [2.651, 4.339, 16.866], [3.279, 7.216, 22.704], [4.19, 5.459, 21.166], [7.249, 8.926, 20.229], [8.529, 0.196, 22.706], [5.809, 7.208, 22.898], [7.19, 1.999, 20.843], [0.592, 1.996, 19.288], [0.557, 7.209, 22.904], [4.694, 1.955, 23.185], [7.28, 7.2, 24.289], [6.182, 4.706, 16.753], [1.276, 2.511, 17.208], [2.029, 0.21, 24.294], [8.579, 5.444, 24.659], [9.945, 1.954, 23.188], [4.47, 1.992, 20.995], [6.133, 1.953, 24.713], [3.325, 8.961, 24.664], [4.96, 0.248, 19.212], [9.717, 1.976, 20.939], [5.981, 2.044, 19.27], [3.332, 0.244, 20.496], [5.308, 3.111, 15.577], [7.225, 5.457, 20.915], [4.016, 8.784, 17.672], [8.534, 0.182, 20.514], [3.28, 3.708, 22.7], [3.33, 5.46, 24.654], [3.327, 1.963, 24.662], [9.947, 5.454, 23.187], [9.67, 8.88, 20.997], [2.039, 9.068, 20.464], [4.913, 6.982, 19.384], [9.943, 8.956, 23.191], [7.278, 0.2, 24.291], [9.895, 6.927, 19.198], [6.136, 5.453, 24.71], [4.697, 5.456, 23.182], [9.705, 5.463, 21.088], [0.559, 3.704, 22.902], [7.111, 6.604, 18.561], [4.036, 5.482, 17.66], [2.034, 3.707, 24.289], [4.692, 8.957, 23.189], [6.132, 8.953, 24.717], [3.28, 0.214, 22.707], [2.68, 8.91, 16.593], [1.061, 5.417, 16.013], [10.132, 5.542, 14.923], [0.625, 5.45, 19.768], [6.021, 5.584, 13.162], [7.16, 3.821, 18.904], [3.653, 4.108, 15.236], [10.041, 3.906, 19.233], [2.937, 7.835, 15.227], [7.626, 0.755, 18.761], [7.552, 0.341, 16.804], [9.172, 9.284, 12.072], [4.687, 2.057, 11.864], [1.958, 2.044, 20.695], [6.958, 9.201, 17.338], [8.935, 7.481, 12.526], [3.886, 2.489, 17.16], [6.451, 1.886, 16.928], [5.313, 6.833, 14.391], [9.306, 6.835, 11.007], [2.66, 0.07, 15.915], [10.193, 7.197, 13.99], [10.276, 3.853, 14.065], [5.832, 5.288, 18.384], [5.103, 1.531, 14.45], [1.816, 6.843, 19.227], [6.479, 4.172, 14.146], [7.135, 0.058, 14.976], [2.574, 1.31, 17.102], [1.134, 8.7, 17.345]]}, "run_times": ["melt and quench of 2 cells with the learned potential PET-MAD, 64 runs (174 atoms): 2,269 to 6,109 s each on 4 vCPUs (AMD EPYC, Intel Xeon).", "r²SCAN relaxation, 127 runs (174 atoms): 127 to 1,361 s each on 16 vCPUs (AMD EPYC, Intel Xeon).", "HSE06 single point, 4 runs (174 atoms): 421 to 807 s each on 16 vCPUs (AMD EPYC, Intel Xeon)."]}